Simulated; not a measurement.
{"formula": "Pb4CdTe5", "space_group": "I4/mmm", "property": "refractive index and optical absorption", "method": {"name": "r²SCAN with spin–orbit coupling, by independent particles, with the shift that would give HSE06's gap without the coupling, and without excitons, local fields or phonons", "program": "dft", "known_error": "In our tests it missed 15 measured gaps of compounds of Tl, Pb or Bi by 0.4 eV on average, mostly too low, and eight refractive indices were 4% too high."}, "notes": ["Each transition is smeared by 0.1 eV, which limits how well an onset is placed.", "The remaining notes are on the crystal's structure and ground state.", "The ground state's two gaps alone don't show whether spin–orbit coupling has inverted the bands.", "Without spin–orbit coupling, the gap in r²SCAN+rVV10 of a compound of Pb, Bi or Po can be far wider than the real one, as it is in PbTe and Bi₂Te₃.", "With spin–orbit coupling a gap in r²SCAN+rVV10 is usually too narrow, unless the bands are inverted, so it needn't be nearer the real one than the gap without."], "structure": {"cell": {"a": 4.549, "c": 31.856}, "sites": [["Pb", "4e", 0, 0, 0.1988], ["Pb", "4e", 0, 0, 0.4022], ["Cd", "2a", 0, 0, 0], ["Te", "2b", 0, 0, 0.5], ["Te", "4e", 0, 0, 0.0937], ["Te", "4e", 0, 0, 0.2994]], "relaxed_in": "r²SCAN+rVV10", "starting_structure": "a calculated one from the Alexandria database"}, "values": {"refractive_index_at_long_wavelengths": 5.44, "electronic_permittivity": 29.6, "refractive_index_at_589_nm": 4.79, "refractive_index_at_589_nm_by_polarisation": {"across c": 5.29, "along c": 3.8}, "birefringence_at_long_wavelengths": 0.077, "birefringence_at_589_nm": 1.489, "abbe_number": null, "onset_of_direct_absorption_at_1_per_μm_eV": 0.55, "onset_above_band_gap_eV": 0.1, "onset_of_direct_absorption_at_10_per_μm_eV": 1.0, "direct_absorption_at_589_nm_per_μm": 94, "efficiency_of_an_ideal_solar_cell_0.5_μm_thick_by_direct_absorption_percent": 11.6}, "ground_state": {"method": "r²SCAN+rVV10", "program": "dft", "energy_above_hull_meV_per_atom": 39, "magnetic_order": "none"}, "notes_on_the_results": {"notes": ["Every transition is moved up by 0.20 eV, which without the coupling would make the least direct gap 1.33 eV, as in HSE06. The coupling narrows r²SCAN's least direct gap by 0.79 eV, to 0.35 eV, which the shift makes 0.55 eV. It narrows r²SCAN's band gap by 0.19 eV, and the same change turns the 0.64 eV in HSE06 into 0.45 eV.", "The polarisations' onsets lie close together: their spread, from where one reaches 1 per μm to where all do, is 0.01 eV.", "Up to 8 eV, the mean ε₂, smoothed by 0.1 eV, has peaks of 44 at 2.0 eV and 5.0 at 7.5 eV.", "Light of 589 nm lies above the direct gap, so the index there is the real part of a complex one, which we haven't tested and which can change fast with the wavelength. The mean index doesn't rise from 656 nm to 486, where it is 5.86 and 3.20, so it has no Abbe number.", "Sunlight (AM1.5G) offers 66.8 mA/cm² above the band gap of 0.45 eV, of which a film 500 nm thick on a mirror, with no reflection at its front, absorbs 64.7 by direct transitions. With only the radiative loss of a perfect absorber with that gap, a film's efficiency would be 11.6%.", "Without the coupling, by the same functional and shift, absorption would reach 1 per μm at 1.38 eV, which is 0.74 eV above its band gap of 0.64 eV; the spread between polarisations would be 0.12 eV; at 589 nm the absorption would be 82 per μm and the index 6.73; a film's efficiency would be 10.9%."]}, "run_times": {"this_property": ["r²SCAN single point, 2 runs (10 atoms): 8 s (25 k-points) and 18 s (128 k-points) on 4 vCPUs (Intel Xeon).", "r²SCAN single point with band energies (10 atoms, 81 k-points, bands at 62 k-points): 14 s on 16 vCPUs (Intel Xeon).", "r²SCAN single point with band energies, 2 runs (10 atoms, 81 k-points): 25 s (bands at 25 k-points) and 29 s (bands at 32 k-points) on 4 vCPUs (Intel Xeon).", "HSE06 single point with band energies (10 atoms, 49 k-points, bands at 6 k-points): 51 s on 16 vCPUs (Intel Xeon).", "r²SCAN+SOC single point with band energies (10 atoms, 49 k-points, with a search for the band edges over many further k-points): 34 s on 16 vCPUs (Intel Xeon).", "r²SCAN+SOC ground state and band symmetries (10 atoms, 6×6×6 k-mesh): 45 s on 16 vCPUs (AMD EPYC).", "r²SCAN+SOC single point with independent-particle optics (10 atoms, 144 k-points, 3,888-point k-mesh for the optics, 272 bands): 20 min on 16 vCPUs (Intel Xeon).", "r²SCAN single point with independent-particle optics (10 atoms, 144 k-points, 3,888-point k-mesh for the optics, 136 bands): 35 s on 16 vCPUs (AMD EPYC).", "r²SCAN single point with independent-particle optics (10 atoms, 128 k-points, 64-point k-mesh for the optics, 136 bands, k·p interpolation between the k-points): 2.3 min on 4 vCPUs (Intel Xeon).", "Together these used 6.3 vCPU-hours."]}}